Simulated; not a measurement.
{"formula": "LiTaF6", "space_group": "R-3", "property": "lattice thermal conductivity", "of": {"temperature_K": 600}, "method": {"name": "the phonons' Boltzmann equation with three-phonon, four-phonon and isotope scattering, and wave-like tunnelling between branches, on forces from r²SCAN", "program": "The DFT code, phono3py 4.13 and FourPhonon 1.3, with our own scripts for the force constants", "known_error": "In our tests near 300 K, some in PBEsol, crystals that were too anharmonic for this method or had imaginary modes came out at 0.3 to 4 times the measured value."}, "notes": ["The crystal is taken as perfectly ordered, and any mixing of its elements on one kind of site, as in a solid solution, would usually lower the conductivity, and greatly if their masses differ widely.", "Wavevectors q are in the reciprocal axes of the conventional cell.", "The values leave out spin–orbit coupling.", "The remaining notes are on the crystal's structure and ground state.", "The gap of a halide in r²SCAN is typically 25 to 35% too narrow, by our tests.", "With spin–orbit coupling a gap in r²SCAN is usually too narrow, so it needn't be nearer the real one than the gap without."], "caution": "Some of these results are doubtful; see the notes after them.", "structure": {"cell": {"a": 5.205, "c": 13.618}, "sites": [["Li", "3a", 0, 0, 0], ["Ta", "3b", 0, 0, 0.5], ["F", "18f", 0.0088, 0.4023, 0.2475]], "relaxed_in": "r²SCAN", "starting_structure": "a calculated one from the Materials Project"}, "values": {"conductivity_W_per_m_K": null}, "ground_state": {"method": "r²SCAN", "program": "dft", "energy_above_hull_meV_per_atom": 0, "magnetic_order": "none"}, "notes_on_the_results": {"notes": ["The conductivity isn't settled, since at 600 K the calculated widths of its phonons are on average 21.0% of their frequencies, counting none as over 100%, and we trust this perturbation theory only up to 8%. Without four-phonon scattering, whose calculated rates are unsure once they are so high, the mean width would be 11.0%. The fitted force constants give no imaginary phonon.", "The solution itself came to 0.94 W/(m K), as a mean over directions. That and the figures below may be far off, and count as no values. In our tests, crystals that were too anharmonic mostly came out at 0.4 to 0.9 times their measured conductivities, but CuI at 4 times. The force constants were fitted to the forces in 170 randomly displaced supercells, with Born charges found by perturbation theory with r²SCAN.", "By direction, the solution came to 0.91 W/(m K) in the plane of a and b, and 1.00 along c.", "The heat capacity is 2.93 MJ/(m³ K). In displacements as large as classical thermal motion's, the cubic forces are 27% of the harmonic ones. The strongest bonds set that figure, which says little of a loosely held atom. Over all the modes, most of which carry little heat, the phonons' widths are on average 21.0% of their frequencies, and would be 11.0% without four-phonon scattering. Four-phonon collisions make 33% of the scattering of those that carry the heat.", "Half of the heat is carried by phonons below 42 cm⁻¹, and nine tenths below 225, in a spectrum that reaches 700 and whose widest gap runs from 405 to 558. Half is carried by free paths of over 3.0 nm, in modes that hold 1.4% of the heat capacity. Half is carried by phonons that are faster than 1.8 km/s, and half by those that live longer than 1.6 ps. These medians follow whichever modes still carry the heat, so more scattering can raise them.", "By frequency, in steps of 50 cm⁻¹ from zero, the shares of the heat are 59, 24, 3, 2, 4, 2, 0 and 1%, with 5% above 400. By branch, counted from the lowest at each wavevector, the first 6 carry 28, 30, 24, 1, 2 and 1%, and the other 18 together 15%.", "These are the 8 modes with the largest shares of the heat on this mesh of 1,089 wavevectors, each with its number of equivalent wavevectors, its frequency, speed and lifetime, and their joint share: branch 2 at q = (1/11, 0, 0), ×6, 14 cm⁻¹, 2.5 km/s, 14 ps, 6.2%; branch 3 at q = (1/11, 0, 0), ×6, 18 cm⁻¹, 3.1 km/s, 4.9 ps, 3.2%; branch 3 at q = (0, 0, 1/3), ×2, 28 cm⁻¹, 3.4 km/s, 7.3 ps, 2.8%; branch 1 at q = (1/11, 0, 0), ×6, 14 cm⁻¹, 2.2 km/s, 7.8 ps, 2.7%; branch 2 at q = (0, 1/11, 1/3), ×6, 20 cm⁻¹, 2.1 km/s, 6.5 ps, 2.1%; branch 3 at q = (1/11, 0, 1/3), ×6, 34 cm⁻¹, 3.0 km/s, 3.0 ps, 2.0%; branch 1 at q = (1/11, 0, 1/3), ×6, 17 cm⁻¹, 1.7 km/s, 8.1 ps, 1.7%; branch 1 at q = (0, 1/11, 1/3), ×6, 18 cm⁻¹, 1.8 km/s, 6.5 ps, 1.5%. The modes nearest Γ also stand for the longer waves that the mesh misses, so their shares, and those of the lowest frequencies, depend on the mesh. The four-phonon rates are sampled at random, so the lifetime and share of a mode that is scattered mostly that way can be far off.", "It would be 35% higher without four-phonon scattering, the same with one isotope of each element, and the same by relaxation times, which treat every collision as resisting the flow. Tunnelling between modes gives 48% of it, or 0.45 W/(m K), which is left out of the shares of the heat above. Our own correction for the longest sound waves, which phono3py's mesh samples poorly, gives 6% of the conductivity. In grains of 100 nm, whose walls scatter every phonon, it is 0.90 W/(m K), or 96% as much. That includes 0.45 W/(m K) of tunnelling, which was calculated again with the walls' scattering added to the modes' widths. Of the heat in those grains, tunnelling aside, half is carried below 44 cm⁻¹ and nine tenths below 231, and the lowest three branches carry 81%. With tunnelling, the conductivity within such a grain is 0.88 W/(m K) along a, 0.88 along b and 0.95 along c. Tunnelling isn't calculated again for the mean values without four-phonon scattering and with one isotope of each element, but is held at 0.45 W/(m K).", "By the fitted force constants, the lowest optical mode at Γ is 82 cm⁻¹, with 100% of its kinetic energy on F; and the lowest mode of the waves that double the cell, at q = (0, 1/2, 1), is 50 cm⁻¹, with 65% of its kinetic energy on Ta and 33% on F. A mode can be low because its atoms are heavy, so these shares needn't show which atom is held most loosely.", "At 600 K its phonons are strongly damped. Heat then also shifts their frequencies, which is left out, and can change the value by a third or more.", "A separate calculation of its harmonic spectrum, by frozen waves, found no imaginary mode at its own wavevectors."]}, "run_times": {"this_property": ["Drawing of randomly displaced supercells: 1 s on 4 vCPUs (Intel Xeon).", "r²SCAN single point, 174 runs: from 6 s (24 atoms, 9 k-points) to 17 s (40 atoms, 9 k-points) on 4 vCPUs (AMD EPYC), summing to 32 min.", "r²SCAN DFPT permittivity and Born charges with their ground state (8 atoms, 98 k-points, further k-points of its own for the field's response): 7 s on 16 vCPUs (AMD EPYC).", "phono3py and FourPhonon, phonon Boltzmann transport with three-phonon scattering and randomly sampled four-phonon processes, after a fit of force constants to given forces (8 atoms, 1,089 three-phonon q-points): 3.1 min on 16 vCPUs (AMD EPYC).", "Together these used 3.0 vCPU-hours."]}}